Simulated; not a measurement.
{"formula": "Sr2Ca2P2O", "space_group": "I4/mmm", "property": "surface energy and band edges", "of": {"face": "(1 0 3)", "termination": "half a plane of Sr2Ca, with P at 1.32 Å beneath it as cut"}, "method": {"name": "r²SCAN on a slab, with HSE06 for the band edges that are marked so", "program": "dft", "known_error": "In our tests on ten faces, ionisation energies were on average 0.4 eV off in HSE06 and 0.8 in r²SCAN, and up to 1.1 and 1.7 too low (MgO), and seven faces' affinities 0.3 and 0.4 eV off on average, and up to 0.9 and 1.2; the surface energy is untested."}, "notes": ["The band edges are the crystal's own, and leave out the face's states in the gap.", "The cut leaves half of one plane on each side, and a face that ends in a whole plane can have very different values.", "The cut breaks 8.4 Ca–P (3.08 Å), 8.4 Sr–P (3.29 Å), 4.2 Sr–O (2.71 Å) and 2.1 Ca–O (2.28 Å) bonds per nm², for the two new faces together.", "The slab is bare and stoichiometric. A learned potential (PET-OMat) chose its cut and starting positions, from which r²SCAN relaxed it, with its middle held. A reconstruction may have been missed.", "The remaining notes are on the crystal's structure and ground state.", "The gap in r²SCAN is typically 20 to 30% too narrow, by our tests."], "caution": "Some of these results are doubtful; see the notes after them.", "structure": {"cell": {"a": 4.56, "c": 15.808}, "sites": [["Sr", "4e", 0, 0, 0.1716], ["Ca", "4c", 0, 0.5, 0], ["P", "4e", 0, 0, 0.369], ["O", "2a", 0, 0, 0]], "relaxed_in": "r²SCAN", "starting_structure": "a calculated one, made by putting other elements into a structure from the Materials Project or the Crystallography Open Database and relaxing it with the learned potential PET-OMat", "slab": {"atoms": 84, "thickness_A": 20.7, "surface_cell": {"a": 9.12, "b": 10.7, "gamma": 102.3}}}, "values": {"surface_energy_J_per_m2": 1.01, "ionisation_energy_eV": 2.03, "electron_affinity_eV": 0.52, "ionisation_energy_hse06_eV": 2.21, "electron_affinity_hse06_eV": 0.33, "gap_at_face_eV": 0.87, "empty_surface_states_below_conduction_bottom_eV": 0.64, "tensile_surface_stress_averaged_over_directions_N_per_m": 0.2, "outer_atoms_move_out_from_slab_middle_A": {"Sr": -0.44, "Ca": -0.21}}, "ground_state": {"method": "r²SCAN", "program": "dft", "energy_above_hull_meV_per_atom": 0, "magnetic_order": "none"}, "notes_on_the_results": {"notes": ["The lowest of the face's empty states lies only 1.16 eV under the vacuum level, and so may reach well outside the face.", "Another cut of this face gives 1.01 J/m²."]}, "run_times": {"this_property": ["The learned potential PET-OMat, first guess at the structure, which DFT may not use (7 atoms): 6 s on 4 vCPUs (AMD EPYC).", "The learned potential PET-OMat, screening and relaxations of candidate slabs, 3 runs (at most 128 atoms): from 45 s (1 face) to 2.1 min (13 faces) on 16 vCPUs, summing to 3.7 min.", "r²SCAN relaxation in a fixed cell (14 atoms, 16 k-points, cell with vacuum, 5 steps): 11 s on 4 vCPUs (AMD EPYC).", "r²SCAN relaxation in a fixed cell, 9 runs (cell with vacuum): from 8 s (21 atoms, 16 k-points, 2 steps) to 1.7 min (84 atoms, 9 k-points, 6 steps) on 16 vCPUs (AMD EPYC), summing to 7.1 min.", "r²SCAN single point, 9 runs: from 6 s (7 atoms, 100 k-points) to 29 s (28 atoms, 9 k-points, cell with vacuum) on 4 vCPUs (AMD EPYC), summing to 2.4 min.", "r²SCAN single point, 12 runs (cell with vacuum): from 14 s (56 atoms, 3 k-points) to 84 s (84 atoms, 14 k-points) on 16 vCPUs (AMD EPYC), summing to 7.9 min.", "r²SCAN single point with band energies, 5 runs (cell with vacuum): from 12 s (21 atoms, 25 k-points, bands at 17 k-points) to 2.2 min (84 atoms, 14 k-points, bands at 13 k-points) on 16 vCPUs (AMD EPYC), summing to 8.2 min.", "r²SCAN single point with band energies (7 atoms, 75 k-points, bands at 1 k-point): 4 s on 4 vCPUs (AMD EPYC).", "HSE06 single point with band energies (7 atoms, 75 k-points, bands at 1 k-point): 16 s on 16 vCPUs (AMD EPYC).", "HSE06 single point, 5 runs (cell with vacuum): from 9 s (14 atoms, 9 k-points) to 2.4 min (56 atoms, 4 k-points) on 16 vCPUs (AMD EPYC), summing to 6.5 min.", "Together these used 9.1 vCPU-hours.", "These runs were for 5 cuts of its faces together."]}}